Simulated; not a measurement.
{"formula": "InN", "space_group": "P6_3mc", "property": "point defect", "of": {"defect": "O on N's site"}, "method": {"name": "HSE06 supercell at one k-point, with the atoms relaxed from where r²SCAN left them after a search in PBEsol, and corrected for its size, with r²SCAN's changes of energy in a larger supercell of 140 atoms", "program": "VASP 6.6.1, with our DFT code for the band gap and the permittivities, and pydefect 0.10.1 for the correction", "known_error": "Twenty donors' levels were 0.13 eV from measured ones on average, but the eight deeper than 0.1 eV were 0.3 off and the worst 1.2; those tests had no larger supercell, no relaxation in the hybrid and no host whose gap r²SCAN closes."}, "notes": ["Charges from +1 to −1 were calculated, in a supercell of 72 atoms whose images lie 10.6 Å apart. There, at one mean-value k-point, away from Γ, VASP relaxed nine defect structures with PBEsol, and then, with r²SCAN, the best at each charge that the defect held. A relaxation stops, often at its first step in the second functional, once it is predicted to gain under 4 meV more in the first or 8 meV in the second, and that gain is counted. One that runs out of steps may have up to 50 meV left. The size correction (after Kumagai and Oba) uses a static permittivity of 13.3 to 15.8 by axis, from our DFT code's perturbation theory with r²SCAN. That functional gives this crystal a direct gap of only 0.07 eV, so the permittivity is a rough one, from a coarse k-mesh that avoids the points of high symmetry.", "A shallow level's depth isn't the hybrid's own, since the model takes its mass and permittivity from the study in r²SCAN."], "caution": "Some of these results are doubtful; see the notes after them.", "structure": {"cell": {"a": 3.548, "c": 5.722}, "sites": [["In", "2b", "1/3", "2/3", 0], ["N", "2b", "1/3", "2/3", 0.3794]], "relaxed_in": "r²SCAN", "starting_structure": "a measured one from the Crystallography Open Database"}, "values": {"host_band_gap_eV": 0.67, "stable_charges": [1, 0], "further_charges_may_be_stable": true, "transition_levels": [{"charges": "+1/0", "above_valence_band_eV": 0.67, "below_conduction_band_eV": 0.0, "kind": "shallow donor"}]}, "ground_state": {"method": "r²SCAN", "program": "our DFT code", "energy_above_hull_meV_per_atom": 0, "magnetic_order": "none"}, "notes_on_the_results": {"notes": ["VASP then relaxed the perfect cell and two of the defect's structures in HSE06, on the same lattice. The perfect cell's atoms moved by up to 0.01 Å, which gained 0.00 eV, and the defect's structures were given the same moves beforehand. The valence-band top is the perfect cell's highest level, moved by r²SCAN's step from its k-point to the true top, and the gap of 0.7 eV is HSE06's by our DFT code.", "With r²SCAN, VASP also relaxed the states that are stable or nearly so in a larger supercell, of 140 atoms whose images lie 13.6 Å apart, and corrected them likewise. That changed their energies by 0.00 eV at +1. HSE06 wasn't run in that cell, and its energies at those charges are given the same changes.", "As the Fermi level rises through the gap, the defect's charge goes from +1 to 0. (+1/0) is shallow: no deeper state of its electron was found, and a hydrogen-like model with a calculated band mass of 0.062 free-electron masses binds it by under 0.01 eV. No negative state was found to be stable in the gap.", "Counting from the valence-band top, the study from r²SCAN's energies, in the same gap, has (+1/0) shallow, under 0.01 eV from the conduction-band bottom by a hydrogen-like model.", "At a charge of +1, it has 4 In at 2.24 Å, where N had 4 In at 2.16 Å.", "In HSE06 some of the charge is in a band at a charge of 0, so that state is left out.", "The defect's own relaxation in HSE06 gained 0.00 eV at +1.", "These further numbers aren't settled. A state at a charge of 0 isn't counted, since some of the charge is in a band. If it is counted, then by HSE06's own states, at +1 and 0, (+1/0) lies 1.03 eV inside the conduction band. The energy of so spread an electron depends on the cell. At its one k-point, the perfect crystal's lowest empty level lies 1.37 eV above the conduction-band bottom, and the electron gains up to 0.12 eV by exchange with itself.", "A DX centre isn't ruled out, since the search has missed that deep state of charge −1 in other such donors. With so narrow a gap in r²SCAN the bands are far from parabolic, so the band mass is rough, and so is a shallow level's depth. Only the nearest neighbours are listed, so longer bonds may be left out.", "The remaining notes are on the crystal's structure and ground state.", "In r²SCAN, a gap as narrow as this crystal's is often half the real one, or less."]}, "run_times": {"this_property": ["Our DFT code, r²SCAN single point, 2 runs (4 atoms): 3 s (196 k-points) and 9 s (4,332 k-points) on 4 vCPUs (AMD EPYC).", "Our DFT code, HSE06 single point with band energies, 2 runs (4 atoms, 320 k-points): 15 s (bands at 1 k-point) and 22 s (bands at 3 k-points) on 16 vCPUs (AMD EPYC).", "Our DFT code, r²SCAN single point with band energies (4 atoms, 320 k-points, bands at 4 k-points): 4 s on 4 vCPUs (AMD EPYC).", "Our DFT code, r²SCAN DFPT permittivity and Born charges with their ground state (4 atoms, 144 k-points): 38 s on 4 vCPUs (AMD EPYC).", "Our DFT code, r²SCAN DFPT Γ-point phonons with their ground state (4 atoms, 144 k-points): 2.7 min on 4 vCPUs (AMD EPYC).", "pydefect, finite-size charge corrections, 10 runs: 2 s each on 4 vCPUs, summing to 20 s.", "Its runs, timed or not, include those on the perfect crystal, and the semilocal search for the defect's structures."]}}